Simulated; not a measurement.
{"material": "rock-salt MgO with 2 Al for Mg and 1 Mg vacancy in 16 formula units, in the lowest arrangement found, stress-free", "wanted": "its permittivity, soft modes and gap, as a capacitor's dielectric", "series": ["rock-salt MgO with n times 2 Al for Mg and 1 Mg vacancy, in the lowest arrangement found, stress-free: the share changes", "rock-salt MgO with 2 M for Mg and 1 Mg vacancy in 16 formula units, in the lowest arrangement found, stress-free: M changes", "rock-salt MgO with 2 Al for Mg in 16 formula units, made neutral, in the lowest arrangement found, stress-free: what makes it neutral changes"], "method": "Plane-wave PAW DFT in VASP 6.6.1 (a patched build, r10), at 0 K and without spin, in a neutral periodic cell, Mg₁₃Al₂O₁₆. It has a cutoff of 600 eV, mostly the GW potentials, a correction for Pulay stress, and 16 k-points, moved a quarter of a step off Γ. The learned potential PET-MAD relaxed all 7 distinct arrangements of the added and missing atoms. It then searched for distortions from 188 shaken starts, and PBEsol relaxed its lowest minimum. The arrangements had two searches, of which the second and longer favoured symmetric ones, and replaced the first only if PBEsol put it 3 meV per formula unit lower. Each functional relaxed the atoms and the lattice itself, and went on downhill wherever a vibration at Γ was unstable, alone or with a strain, whose stiffness was taken from the learned potential. So only distortions with this cell's period were tried. Force constants are by central differences: along all 90 directions in PBEsol, and along the soft and polar ones (7 in r²SCAN+rVV10 and 11 in the LDA) in the others, with PBEsol's between the rest. Optical permittivities and Born charges are by perturbation theory, which VASP doesn't have for meta-GGAs. So each permittivity that is labelled r²SCAN+rVV10 has that functional's structure and forces, but PBEsol's optical part and Born charges on that structure. For fields of 1 MV/cm, the atoms are relaxed at fixed strain under the field's forces on their zero-field Born charges, with the symmetry that the field leaves. Gaps are on a finer mesh through Γ. A hybrid's is for the r²SCAN+rVV10 structure, as PBEsol's gap there plus the hybrid's change from it on a coarse mesh. The dielectric-dependent hybrid is PBE0 with its share of exact exchange set to 1 over PBEsol's mean optical permittivity there.", "definitions": "Permittivities are relative and at fixed strain, for one domain with classical ions at 0 K, and have no part from moving walls, hopping defects or carriers. a, b and c are the conventional axes of the ideal rock-salt structure, as this cell deforms them. Where it shears them, values along a, b and c are along the three perpendicular directions that lie nearest to them. A mean is a third of the trace. A numerical range is for every force constant being 0.1 eV/Å² stiffer or softer, and a permittivity is given as over a value where a direction that carries a dipole is too flat to resolve. The permittivity between two fields is the change in electric displacement over the change in field, each applied to the relaxed cell. An axis's soft mode is the lowest transverse vibration that gives at least a tenth of the ions' permittivity along it, or else the one that gives most. Where several give about a tenth, a slight change in the forces can change which that is. A negative frequency is an imaginary one. A polar distortion is one that allows a polarisation which the ions on their ideal sites wouldn't, and may be only a dopant's off-centring. Shifts are from the nearest ideal sites, less the anions' mean shift. Their polarisation has no part from the electrons, and includes that of the atoms that move around a dopant or vacancy, which isn't ferroelectricity. Space groups hold within 0.012 Å, and coordinations are Hoppe's effective ones. A cell's framework is the bonds of the cations on Mg's sites, up to 1.3 times each one's mean length. The cell counts as its phase while it keeps most of the ideal framework's bonds, gains few others, and keeps roughly its shape, so it may be tilted, distorted, or rebuilt around a dopant.", "known_errors": ["Against measurements, where the first method is judged by marks that were set beforehand. In these checks alone, a cell with any polar distortion counts as having a 1/ε of 0, since none of the measured crystals is ferroelectric.", "1/ε of rock-salt oxides at room temperature, in r²SCAN+rVV10, PBEsol and the LDA: 4 values are off by a mean 20%, 32% and 29%, or with signs −18%, −32% and −27% (mark 20%). That passes.", "1/ε between undoped oxides or their axes, in r²SCAN+rVV10, PBEsol and the LDA: 20 changes are off by 23%, 24% and 26% of their mean size (mark 50%); the sign is right in 20, 20 and 20 of 20 (mark 80%). That passes. Scored again afterwards, with each polar cell's own permittivity: 20 changes are off by 24%, 26% and 26% of their mean size; the sign is right in 20, 19 and 20 of 20.", "1/ε with doping or alloying, in rutile, perovskites and MgO, where Al in rutile has only a sign, in r²SCAN+rVV10, PBEsol and the LDA: 7 changes are off by 132%, 122% and 136% of their mean size (mark 50%); the sign is right in 8, 5 and 7 of 10 (mark 80%). That misses. Scored again afterwards, with each polar cell's own permittivity: 7 changes are off by 62%, 72% and 63% of their mean size; the sign is right in 8, 6 and 7 of 10.", "The permittivity in a field has no check against measurements for such oxides.", "Undoped oxides' soft modes at room temperature, in r²SCAN+rVV10, PBEsol and the LDA: 11 values are off by a mean 17%, 27% and 15%, or with signs −14%, −27% and −9% (mark 15%). That misses.", "Undoped oxides' lattice constants at room temperature, in r²SCAN+rVV10, PBEsol and the LDA: 12 values are off by a mean 0.2%, 0.3% and 1.2%, or with signs −0.2%, −0.3% and −1.2% (mark 0.5%). That passes.", "Undoped oxides' optical permittivity, which for the first method is PBEsol's on its structure, in r²SCAN+rVV10, PBEsol and the LDA: 7 values are off by a mean 15%, 16% and 15%, or with signs 15%, 16% and 15% (mark 10%). That misses.", "Undoped oxides' gaps, mostly optical ones, in HSE06, the dielectric-dependent hybrid, r²SCAN+rVV10, PBEsol and the LDA: 18 values are off by a mean 8%, 6%, 29%, 42% and 40%, or with signs −2.6%, 3.0%, −29%, −42% and −40% (mark 10%); 11 changes are off by 38%, 20%, 38%, 48% and 43% of their mean size (mark 50%); the sign is right in 10, 11, 10, 9 and 10 of 11 (mark 80%). That passes.", "Measured films of about Mg₁₃Be₃O₁₆ have a permittivity of 18 (Lee and others), nearly twice MgO's, which this method misses: r²SCAN+rVV10 gives about 9.6, against MgO's 9.5.", "A finer k-mesh moved a soft mode's force constant by up to 0.1 eV/Å² in rutile, anatase and SrTiO₃, which is about 3% of a permittivity of 100, and 30% of one of 1,000. Equivalent axes can differ by as much. Four cases were repeated whole on finer meshes, which moved their gaps by under 1%.", "In the first 63 repeats in Quantum ESPRESSO, with other potentials, PBEsol's 1/ε differed by a median 3%. Soft crystals differed more: KTaO₃'s permittivity was about 330 here and 2,500 there, and BaO's 109 and 75.", "A doped cell is one arrangement, and not an average over them. So the arrangement, and the cell's shape, can decide the sign of a change, and of a trend with the share.", "The learned potential slightly favours polar forms. Of the first 135 cells that were searched again from another seed, two ended lower, by 1 and 4 meV per formula unit. "], "static_permittivity_along_a_b_c": {"r²SCAN+rVV10": [9.59, 9.59, 23.6], "PBEsol": [10.3, 10.3, 25.6], "LDA": [9.59, 9.59, 17.7]}, "mean_static_permittivity": {"r²SCAN+rVV10": 14.3, "PBEsol": 15.4, "LDA": 12.3}, "optical_permittivity_along_a_b_c": {"PBEsol on the r²SCAN+rVV10 structure": [3.12, 3.12, 3.14], "PBEsol": [3.14, 3.14, 3.16], "LDA": [3.08, 3.08, 3.1]}, "along c (the most polarisable axis in PBEsol)": {"static_permittivity's_numerical_range": {"r²SCAN+rVV10": [22.6, 24.7], "PBEsol": [24.4, 26.9], "LDA": [17.3, 18.2]}, "permittivity_between_fields_of_±1_MV_per_cm": {"r²SCAN+rVV10": 22.8, "PBEsol": 24.6, "LDA": 17.7}, "polarisation_gained_in_each_field_uC_per_cm2": {"r²SCAN+rVV10": [1.93, 1.93], "PBEsol": [2.09, 2.09], "LDA": [1.48, 1.48]}, "energy_stored_in_each_field_J_per_cm3": {"r²SCAN+rVV10": [0.93, 0.93], "PBEsol": [1.01, 1.01], "LDA": [0.73, 0.73]}}, "soft_mode_along_a_b_c_per_cm": {"r²SCAN+rVV10": [304, 304, 139], "PBEsol": [291, 291, 134], "LDA": [372, 372, 175]}, "its_share_of_the_ions'_permittivity": {"r²SCAN+rVV10": [0.11, 0.11, 0.77], "PBEsol": [0.1, 0.1, 0.77], "LDA": [0.2, 0.2, 0.66]}, "the_cell's_lowest_and_highest_optical_vibration_per_cm": {"PBEsol": [134, 673]}, "gap_eV": {"r²SCAN+rVV10": 5.81, "PBEsol": 4.74, "LDA": 5.11, "HSE06": 6.75, "dielectric-dependent hybrid": 8.22}, "dielectric-dependent_hybrid's_share_of_exact_exchange": 0.32, "space_group": {"r²SCAN+rVV10": "I4/mmm", "PBEsol": "I4/mmm", "LDA": "I4/mmm"}, "a_b_c_A": {"r²SCAN+rVV10": [4.157, 4.157, 4.152], "PBEsol": [4.181, 4.181, 4.177], "LDA": [4.135, 4.135, 4.128]}, "angles_deg": {"r²SCAN+rVV10": [90.0, 90.0, 90.0], "PBEsol": [90.0, 90.0, 90.0], "LDA": [90.0, 90.0, 90.0]}, "volume_per_formula_unit_A3": {"r²SCAN+rVV10": 17.94, "PBEsol": 18.25, "LDA": 17.65}, "mean_polar_shift_of_Mg_along_a_b_c_A": {"r²SCAN+rVV10": [0.0, 0.0, 0.0], "PBEsol": [0.0, 0.0, 0.0], "LDA": [0.0, 0.0, 0.0]}, "what_explains_them_in_r²SCAN+rVV10": {"by_element": {"Mg": {"mean_bond_A": 2.081, "shortest_bond_A": 1.957, "coordination": 5.9, "largest_shift_A": 0.06, "mean_PBEsol_born_charge_along_a_b_c_e": [1.97, 1.97, 1.94]}, "Al": {"mean_bond_A": 1.93, "shortest_bond_A": 1.838, "coordination": 5.5, "largest_shift_A": 0.0, "mean_PBEsol_born_charge_along_a_b_c_e": [2.72, 2.72, 3.09]}, "O": {"largest_shift_A": 0.24, "mean_PBEsol_born_charge_along_a_b_c_e": [-1.94, -1.94, -1.96]}}, "framework's_bonds": {"ideal": 90, "lost": 0, "new": 0}, "valence_edge": {"over_the_mean_potential_at_the_oxygen_cores_eV": 121.37, "elements'_shares": {"O": 0.98}}, "conduction_edge": {"over_the_mean_potential_at_the_oxygen_cores_eV": 127.18, "elements'_shares": {"O": 0.52, "Mg": 0.37, "Al": 0.12}}}, "changes": {"from": "rock-salt MgO, stress-free", "1000 over the mean static permittivity": {"r²SCAN+rVV10": -35.5, "PBEsol": -34.1, "LDA": -25.0, "methods_agree_on_the_sign": "yes"}, "the permittivity between fields of ±1 MV/cm along the most polarisable axis": {"r²SCAN+rVV10": 13.33, "PBEsol": 14.5, "LDA": 8.3, "methods_agree_on_the_sign": "yes"}, "the gap, in eV": {"r²SCAN+rVV10": 0.06, "PBEsol": 0.09, "LDA": 0.07, "HSE06": 0.09, "dielectric-dependent hybrid": 0.11, "methods_agree_on_the_sign": "yes"}}, "r²SCAN+rVV10_structure": {"cell_A": [[4.157, 4.157, 4.152], [4.157, 4.157, -4.152], [-4.157, 4.157, -4.152]], "fractional_positions": {"Mg": "0.2545 0.0045 0.7500; 0.9902 0.0043 0.9946; 0.2543 0.2511 0.9946; 0.0000 0.7500 0.7500; 0.0098 0.4957 0.5054; 0.2545 0.4955 0.2590; 0.2543 0.7402 0.5054; 0.5011 0.0043 0.5054; 0.7455 0.0045 0.2410; 0.7457 0.2489 0.5054; 0.7455 0.4955 0.7500; 0.4989 0.4957 0.9946; 0.7457 0.7598 0.9946", "Al": "0.0000 0.2500 0.2500; 0.5000 0.7500 0.2500", "O": "0.0000 0.0130 0.4870; 0.0000 0.2500 0.7500; 0.0000 0.4870 0.0130; 0.5000 0.9710 0.0290; 0.2500 0.0000 0.2500; 0.5000 0.5290 0.4710; 0.0000 0.7500 0.2500; 0.2357 0.5143 0.7500; 0.2210 0.2500 0.4710; 0.5000 0.2500 0.2500; 0.7643 0.9857 0.7500; 0.5000 0.7500 0.7500; 0.2630 0.7500 0.0130; 0.7500 0.5000 0.2500; 0.7790 0.2500 0.0290; 0.7370 0.7500 0.4870"}}, "run_times": ["a search with the learned potential PET-MAD (31 atoms): 82 s on 16 vCPUs (AMD EPYC).", "a search with the learned potential PET-MAD (31 atoms): 137 s on 32 vCPUs (Intel Xeon).", "PBEsol relaxation in VASP, 2 runs (31 atoms): 69 to 74 s each on 32 vCPUs (AMD EPYC, Intel Xeon).", "PBEsol forces on displaced atoms in VASP, 2 runs (31 atoms): 333 to 397 s each on 32 vCPUs (AMD EPYC).", "r²SCAN+rVV10 relaxation in VASP (31 atoms): 750 s on 32 vCPUs (Intel Xeon).", "PBEsol permittivity and Born charges by perturbation theory in VASP, 2 runs (31 atoms): 266 to 322 s each on 32 vCPUs (AMD EPYC, Intel Xeon).", "r²SCAN+rVV10 forces on displaced atoms in VASP, 2 runs (31 atoms): 466 to 609 s each on 32 vCPUs (AMD EPYC).", "r²SCAN+rVV10 relaxation under constant forces in VASP (31 atoms): 446 s on 32 vCPUs (Intel Xeon).", "r²SCAN+rVV10 levels on a fine mesh in VASP (31 atoms): 166 s on 32 vCPUs (Intel Xeon).", "PBEsol relaxation under constant forces in VASP (31 atoms): 87 s on 32 vCPUs (Intel Xeon).", "PBEsol levels on a fine mesh in VASP, 2 runs (31 atoms): 75 to 92 s each on 32 vCPUs (AMD EPYC, Intel Xeon).", "LDA relaxation in VASP (31 atoms): 104 s on 32 vCPUs (AMD EPYC).", "LDA forces on displaced atoms in VASP, 3 runs (31 atoms): 64 to 244 s each on 32 vCPUs (AMD EPYC, Intel Xeon).", "LDA permittivity and Born charges by perturbation theory in VASP (31 atoms): 307 s on 32 vCPUs (AMD EPYC).", "LDA relaxation under constant forces in VASP (31 atoms): 69 s on 32 vCPUs (Intel Xeon).", "LDA levels on a fine mesh in VASP (31 atoms): 82 s on 32 vCPUs (Intel Xeon).", "HSE06 single point in VASP (31 atoms): 393 s on 32 vCPUs (Intel Xeon).", "dielectric-dependent hybrid single point in VASP (31 atoms): 444 s on 32 vCPUs (Intel Xeon)."]}